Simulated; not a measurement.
{"formula": "ErCl3", "space_group": "C2/m", "property": "relaxed structure and ground state", "method": {"name": "BLYP", "program": "our DFT code", "in_general": "The crystal is relaxed with density functional theory in our DFT code, a plane-wave PAW code, using BLYP, a GGA functional, with spin. DFT starts from a learned potential's guess (PET-MAD or PET-OMat) where that lies near the starting structure, and from the starting structure too where the guess goes far. A few collinear magnetic orders are tried wherever a moment survives, and the relaxation keeps the starting symmetry unless such an order lowers it. All this is at 0 K, for perfectly ordered crystals, without zero-point energy, spin–orbit coupling, a Hubbard U or long-range dispersion forces.", "caveats": ["Holding 4f in the core can leave false steps in formation energy against La and Lu, which keep it in the valence. We haven't measured them in BLYP. A frozen 4f shell overstates the lanthanides' contraction. In our r²SCAN tests against measured cells, insulators' volumes were typically 2% too large with Pr or Nd and 1 to 2% too small with Dy to Tm, against 0.5% too large with Y, La or Lu.", "Our PAW files hold the 4f electrons of Er in the core, as those of a trivalent ion, so its 4f moments and levels are left out unless a method treats that shell by name."]}, "notes": ["Er is calculated as trivalent, with its 4f electrons held in the core, so their moment and levels are left out. Its PAW file is pslibrary's, regenerated by Quantum ESPRESSO 7.5's atomic code with an added f projector that was set by agreement with VASP.", "Holding 4f in the core can leave false steps in formation energy against La and Lu, which keep it in the valence. We haven't measured them in BLYP. A frozen 4f shell overstates the lanthanides' contraction. In our r²SCAN tests against measured cells, insulators' volumes were typically 2% too large with Pr or Nd and 1 to 2% too small with Dy to Tm, against 0.5% too large with Y, La or Lu."], "caution": "Some of these results are doubtful; see the notes after them.", "values": {"volume_Å3_per_atom": 59.16, "density_g_per_cm3": 1.92, "formation_energy_eV_per_atom": -2.42, "band_gap_eV": 5.26, "least_direct_gap_eV": 5.3, "magnetic_order_without_4f_moments": "none"}, "structure": {"cell": {"a": 7.037, "b": 12.189, "c": 11.284, "beta": 102.05}, "sites": [["Er", "4g", 0, 0.1667, 0], ["Cl", "4i", 0.1662, 0, 0.1363], ["Cl", "8j", 0.2647, 0.1897, 0.8637]], "relaxed_in": "BLYP", "starting_structure": "a measured one from the Crystallography Open Database", "before_relaxation": {"space_group": "C2/m", "cell": {"a": 6.804, "b": 11.746, "c": 6.319, "beta": 110.85}, "sites": [["Er", "4g", 0, 0.1662, 0], ["Cl", "4i", 0.2199, 0, 0.2475], ["Cl", "8j", 0.2411, 0.1776, 0.7537]]}}, "measured": ["The calculation began from the structure of COD 6000034 (European Physical Journal B, 2000, doi:10.1007/s100510070075)."], "notes_on_the_results": {"notes": ["Relaxed ErCl₃: space group C2/m, 8 atoms in the primitive cell, 59.16 Å³ per atom, 1.92 g/cm³", "Neighbours: Er has 6 Cl at 2.67 Å [ErCl₆ octahedron, angles 81 to 98°]. Cl1 has 2 Er at 2.67 Å (99° apart). Cl2 has 2 Er at 2.67 Å (99° apart).", "The strongest bonds, judged by their lengths, form layers.", "DFT ends in this structure both from the starting structure and from a learned potential's guess.", "Formation energy: −2.420 eV per atom, from hcp Er (space group P6_3/mmc) and Cl₂ molecules.", "Magnetism: no moments survive from a start with parallel spins. Er's 4f moment is left out, since its 4f electrons are held in the core.", "Band gap (BLYP): 5.26 eV, indirect, from the zone-boundary point k = (0, 1, 0) to a point near k = (0.53, 0, −0.33). The least direct gap is 5.30 eV, at the zone-boundary point k = (0, 1, 0). Here k is in the reciprocal axes of the conventional cell."], "on_the_method": {"caveats": ["Its layers, chains or molecules are all but unbound in this functional, so its volume probably depends on where the relaxation stopped."]}}, "run_times": {"this_calculation": ["Our DFT code, BLYP single point, 2 runs (8 atoms, spin-polarised): 4 s (36 k-points) and 5 s (32 k-points) on 4 vCPUs (AMD EPYC).", "Our DFT code, BLYP relaxation, unconverged (8 atoms, 32 k-points, 31 steps): 1.9 min on 4 vCPUs (Intel Xeon).", "Our DFT code, BLYP relaxation, 6 runs (8 atoms): from 5 s (24 k-points, 2 steps) to 70 s (24 k-points, 29 steps) on 4 vCPUs (AMD EPYC), summing to 2.1 min.", "Our DFT code, BLYP relaxation, 2 runs (8 atoms): 5 s (81 k-points, cell with vacuum, 2 steps) and 57 s (96 k-points, 16 steps) on 16 vCPUs.", "Our DFT code, BLYP single point with band energies, 3 runs (8 atoms, 24 k-points, cell with vacuum): from 7 s (bands at 45 k-points) to 10 s (bands at 68 k-points) on 4 vCPUs (AMD EPYC), summing to 26 s.", "Together these used 35 vCPU-minutes."]}}